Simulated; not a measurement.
{"formula": "EuZrS3", "space_group": "Pnma", "property": "lattice thermal conductivity", "of": {"temperature_K": 600}, "method": {"name": "the phonons' Boltzmann equation with three-phonon, four-phonon and isotope scattering but none by electrons or spins, and wave-like tunnelling between branches, on forces from r²SCAN", "program": "The DFT code, phono3py 4.13 and FourPhonon 1.3, with our own scripts for the force constants", "known_error": "In our test of r²SCAN near 300 K on 7 crystals with such strongly damped phonons, it was typically a factor of 1.4 from the measured value, and mostly too low. None of those was a metal or a magnet, or held hydrogen."}, "notes": ["The crystal is taken as perfectly ordered, and any mixing of its elements on one kind of site, as in a solid solution, would usually lower the conductivity, and greatly if their masses differ widely.", "The conductivity is a mean over directions, for the perfect lattice as it is at 0 K, whether or not that survives to this temperature.", "The force constants were fitted to the forces in 70 randomly displaced supercells, without the long-range forces of Born charges, which need a gap.", "The forces are those of the antiferromagnetic state that was calculated, at 0 K. Heat that the spins carry is left out, and so is their scattering of phonons. That scattering would lower the lattice's part, above all where the spins are disordered.", "In r²SCAN the crystal has no gap, or one of under 0.1 eV. Heat that electrons carry, which is most of a good metal's, is left out, and so is their scattering of phonons. In our test, InAs, InSb and black phosphorus, whose calculated gaps are under 0.1 eV, came within 13% of their measured conductivities. Cu, TiC and θ-TaN came within 15% of the lattice's part in published calculations that have that scattering, but W was 4 times as high. Al was about 2 to 3.5 times as high as published even without it. TiN, HfN, TaC and NbC, which were checked for their high values, were 4 to 9 times as high as published lattice parts.", "The strongest bonds set the cubic forces' share, which says little of a loosely held atom.", "The carriers' medians are weighted by the heat that each mode carries, and that of the free path needn't be the product of the other two. These medians follow whichever modes still carry the heat, so more scattering can raise them.", "Branches are counted from the lowest at each wavevector.", "The phonons' mesh has 315 wavevectors, and a listed mode's share of the heat is that of all its equivalent wavevectors together. The modes nearest Γ also stand for the longer waves that the mesh misses, so their shares, and those of the lowest frequencies, depend on the mesh. The four-phonon rates are sampled at random, so the lifetime and share of a mode that is scattered mostly that way can be far off.", "Tunnelling between branches is in the conductivity, and is left out of the shares of the heat and of the medians.", "An element's sites are numbered in the order in which the structure lists them.", "The heat capacity and the diffusivity too are the vibrations' alone.", "The supercells' electrons are smeared by 0.2 eV, which weakens any anomaly that comes from the Fermi surface.", "Wavevectors q are in the reciprocal axes of the conventional cell.", "The remaining notes are on the crystal's structure and ground state.", "r²SCAN can make the volume of a compound of divalent Eu 5% too small.", "r²SCAN puts europium's filled 4f states too high, so the real gap may be much wider than r²SCAN's.", "r²SCAN can choose the wrong magnetic order, or give one to a crystal that really has none."], "caution": "Some of these results are doubtful; see the notes after them.", "values": {"conductivity_W_per_m_K": 1.1, "conductivity_by_axis_W_per_m_K": {"a": 1.2, "b": 1.1, "c": 1.1}, "isotopically_pure_conductivity_W_per_m_K": 1.1, "conductivity_in_100_nm_grains_W_per_m_K": 0.99, "conductivity_by_axis_within_one_100_nm_grain_W_per_m_K": {"a": 1.1, "b": 0.99, "c": 0.92}, "frequency_below_which_heat_is_carried_in_100_nm_grains_cm-1": {"50%": 65, "90%": 196}, "percent_of_heat_by_the_lowest_three_branches_in_100_nm_grains": 42, "lattice_thermal_diffusivity_mm2_per_s": 0.63, "isochoric_heat_capacity_MJ_per_m3_K": 1.77, "heat_carriers": {"median_free_path_nm": 3.5, "median_speed_km_per_s": 2.4, "median_lifetime_ps": 2.5, "percent_of_heat_capacity_that_carries_half_the_heat": 1.5}, "frequency_below_which_heat_is_carried_cm-1": {"50%": 48, "90%": 183}, "percent_of_heat_by_frequency_cm-1": {"0 to 50": 51, "50 to 100": 17, "100 to 150": 19, "150 to 200": 5, "200 to 250": 2, "250 to 300": 1, "over 300": 5}, "percent_of_heat_by_branch": {"1": 18, "2": 15, "3": 16, "4": 5, "5": 1, "6": 1, "7 to 60": 45}, "modes_that_carry_the_most_heat": [{"branch": 3, "at": "q = (0, 0, 1/9)", "equivalent_wavevectors": 2, "frequency_cm-1": 24, "speed_km_per_s": 4.2, "lifetime_ps": 26, "percent_of_heat": 4.8}, {"branch": 1, "at": "q = (1/7, 0, 1/9)", "equivalent_wavevectors": 4, "frequency_cm-1": 21, "speed_km_per_s": 2.3, "lifetime_ps": 22, "percent_of_heat": 2.6}, {"branch": 1, "at": "q = (1/7, 1/5, 1/9)", "equivalent_wavevectors": 8, "frequency_cm-1": 27, "speed_km_per_s": 2.1, "lifetime_ps": 13, "percent_of_heat": 2.4}, {"branch": 1, "at": "q = (0, 1/5, 1/9)", "equivalent_wavevectors": 4, "frequency_cm-1": 23, "speed_km_per_s": 2.4, "lifetime_ps": 18, "percent_of_heat": 2.3}, {"branch": 3, "at": "q = (0, 1/5, 1/9)", "equivalent_wavevectors": 4, "frequency_cm-1": 40, "speed_km_per_s": 3.8, "lifetime_ps": 7.2, "percent_of_heat": 2.3}, {"branch": 4, "at": "q = (1/7, 1/5, 0)", "equivalent_wavevectors": 4, "frequency_cm-1": 48, "speed_km_per_s": 4.2, "lifetime_ps": 5.6, "percent_of_heat": 2.3}, {"branch": 3, "at": "q = (1/7, 0, 0)", "equivalent_wavevectors": 2, "frequency_cm-1": 36, "speed_km_per_s": 5.1, "lifetime_ps": 6.1, "percent_of_heat": 2.2}, {"branch": 2, "at": "q = (1/7, 0, 0)", "equivalent_wavevectors": 2, "frequency_cm-1": 20, "speed_km_per_s": 2.9, "lifetime_ps": 20, "percent_of_heat": 2.2}], "heat_capacity_weighted_anharmonic_linewidth_percent_of_frequency": 6.3, "cubic_forces_at_classical_thermal_displacements_percent_of_harmonic": 26, "four_phonon_percent_of_heat_carrying_phonons_scattering": 22, "tunnelling_percent_of_conductivity": 26}, "structure": {"cell": {"a": 7.153, "b": 9.689, "c": 6.621}, "sites": [["Eu", "4c", 0.0924, 0.25, 0.4674], ["Zr", "4a", 0, 0, 0], ["S", "4c", 0.4733, 0.25, 0.6141], ["S", "8d", 0.192, 0.5571, 0.6837]], "relaxed_in": "r²SCAN", "starting_structure": "a calculated one from the Materials Project"}, "ground_state": {"method": "r²SCAN", "program": "dft", "energy_above_hull_meV_per_atom": 0, "magnetic_order": "antiferromagnetic", "kind_of_order_is_decided_in_this_method": false}, "notes_on_the_results": {"notes": ["The conductivity would be 26% higher without four-phonon scattering, and unchanged in the relaxation-time approximation.", "Our own correction for the longest sound waves, which phono3py's mesh samples poorly, gives 10% of the conductivity.", "The grains' walls are taken to scatter every phonon. The conductivity in grains includes 0.29 W/(m K) of tunnelling, which was calculated again with the walls' scattering added to the modes' widths. The values by axis within one grain include tunnelling.", "Tunnelling isn't calculated again for the mean values without four-phonon scattering and with one isotope of each element, but is held at 0.29 W/(m K).", "By the fitted force constants, the lowest optical mode at Γ is 38 cm⁻¹, with 52% of its kinetic energy on Eu, 28% on Zr and 20% on S (18% on S2); and the lowest mode of the waves that double the cell, at q = (0, 1/2, 0), is 33 cm⁻¹, moving the atoms mostly along c, with 53% of its kinetic energy on Eu, 24% on Zr and 23% on S (18% on S2). Under 40 cm⁻¹ the fit can be off by tens of cm⁻¹, and can hide a weak instability. A mode can be low because its atoms are heavy, so these shares needn't show which atom is held most loosely.", "At 600 K its phonons are strongly damped. Heat then also shifts their frequencies, which is left out, and can change the value by a third or more.", "A separate calculation of its harmonic spectrum, by frozen waves, found no imaginary mode at its own wavevectors.", "The remaining notes are on the crystal's structure and ground state.", "The magnetic order is undecided, since the lowest states are too close to rank with confidence."]}, "run_times": {"this_property": ["Drawing of randomly displaced supercells: 2 s on 4 vCPUs (AMD EPYC).", "r²SCAN single point, 74 runs (spin-polarised): from 63 s (60 atoms, 18 k-points) to 6.8 min (60 atoms, 48 k-points) on 16 vCPUs, summing to 3.1 h.", "phono3py and FourPhonon, phonon Boltzmann transport with three-phonon scattering and randomly sampled four-phonon processes, after a fit of force constants to given forces (20 atoms, 315 three-phonon q-points): 4.6 min on 16 vCPUs (Intel Xeon).", "Together these used 51 vCPU-hours."]}}